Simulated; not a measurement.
{"formula": "SrPtAl2", "space_group": "Cmcm", "property": "orbital make-up of the electronic states", "method": {"name": "r²SCAN, with Löwdin's projections of the states", "program": "our DFT code", "known_error": "In our tests on 61 crystals, our DFT code and VASP agreed within 0.05 eV on a centre and 1 point on a share nine times in ten, but another choice of orbitals often changes a share by 10 to 60% of itself, and typically moves a centre by 0.1 eV, or by 0.3 for an early metal's d and 0.7 for a metal's p."}, "notes": ["Our DFT code projects the states on free atoms' orbitals, made orthogonal by Löwdin's method, and our own script averages over energy, so counts and shares are approximate.", "A shell's centre is the mean energy of the middle 80% of its filled states, over all its element's atoms, and its marks are the means around their 10% and 90% points. Its count includes its share of the bonds, so a formally empty shell has one too.", "Energies are from the Fermi level, and states are counted down to −12 eV, or −17 for Al 3p. A shell may have gaps between its marks, so its centre is a mean and needn't be a level. Weight in a distant band can pull a mark far out, and the centre too.", "Densities of states are of both spins, and are converged to about 5%, except beside narrow peaks and in dips. Those at the Fermi level are averaged over about 0.1 eV, so beside a steep edge they take in its tail.", "The rest of the states lies in shells that aren't named, such as most elements' outer s, or in no orbital, as between the atoms. Most metals' empty p shells aren't projected on, so their neighbours' counts and shares take in part of that weight.", "The empty d shell of Sr is projected on for the shares, and not for the counts.", "The d shell of Sr is wide enough to take in part of the neighbours' states, so its weight at the Fermi level can be too high.", "These states are calculated without spin–orbit coupling, which would split Pt 5d."], "values": {"filled_shells": {"Pt 5d": {"electrons_per_atom": 9.1, "centre_eV": -4.03, "lower_mark_eV": -5.5, "upper_mark_eV": -2.6}, "Al 3p": {"electrons_per_atom": 2.4, "centre_eV": -2.9, "lower_mark_eV": -6.8, "upper_mark_eV": -0.5}}, "states_at_the_fermi_level_per_eV_per_atom": 0.45, "mean_states_per_eV_per_atom_in_ranges_from_the_fermi_level": {"−1.5 to 0 eV": 0.48, "−0.3 to 0 eV": 0.43, "0 to 0.3 eV": 0.43, "0 to 1.5 eV": 0.32}, "shares_at_the_fermi_level_percent": {"Al 3p": 49, "Sr 4d": 28, "Pt 5d": 10, "the rest": 13}, "states_at_the_fermi_level_per_eV_per_atom_of_its_element": {"Sr 4d": 0.51, "Pt 5d": 0.17, "Al 3p": 0.44}}, "structure": {"cell": {"a": 4.23, "b": 11.502, "c": 7.345}, "sites": [["Sr", "4c", 0, 0.0483, 0.25], ["Pt", "4c", 0, 0.7791, 0.25], ["Al", "8f", 0, 0.3193, 0.0609]], "relaxed_in": "r²SCAN", "starting_structure": "a calculated one from the Open Quantum Materials Database"}, "ground_state": {"method": "r²SCAN", "program": "our DFT code", "energy_above_hull_meV_per_atom": 0, "magnetic_order": "none"}, "notes_on_the_results": {"notes": ["Within 1.5 eV of the Fermi level the density of states, per eV and atom and averaged over about 0.1 eV, is highest (0.61) at −1.00 eV. It stays above half of that from −2.23 to +0.72 eV, which reaches beyond those 1.5 eV. Within 1.5 eV of the Fermi level it is lowest (0.22) at +1.30 eV."]}, "run_times": {"this_property": ["Our DFT code, r²SCAN single point with density of states, 2 runs (8 atoms, 405 k-points, 2,601-point k-mesh for the density of states): 20 to 24 s each on 16 vCPUs (AMD EPYC).", "Of these, the runs added for the analysis of the shells (methods run: r²SCAN) used 6.4 vCPU-minutes.", "Of these, the runs added for the analysis of the Fermi level (methods run: r²SCAN) used 5.3 vCPU-minutes.", "A calculation may also rest on runs that weren't added for it."]}}